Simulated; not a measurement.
{"formula": "La2Cu3Au", "space_group": "Fmmm", "property": "orbital make-up of the electronic states", "method": {"name": "r²SCAN, with Löwdin's projections of the states", "program": "our DFT code", "known_error": "In our tests on 61 crystals, our DFT code and VASP agreed within 0.05 eV on a centre and 1 point on a share nine times in ten, but another choice of orbitals often changes a share by 10 to 60% of itself, and typically moves a centre by 0.1 eV, or by 0.3 for an early metal's d and 0.7 for a metal's p."}, "notes": ["Our DFT code projects the states on free atoms' orbitals, made orthogonal by Löwdin's method, and our own script averages over energy, so counts and shares are approximate.", "A shell's centre is the mean energy of the middle 80% of its filled states, over all its element's atoms, and its marks are the means around their 10% and 90% points. Its count includes its share of the bonds, so a formally empty shell has one too.", "Energies are from the Fermi level, and states are counted down to −12 eV, or −17 for La 5d. A shell may have gaps between its marks, so its centre is a mean and needn't be a level. Weight in a distant band can pull a mark far out, and the centre too.", "Densities of states are of both spins, and are converged to about 5%, except beside narrow peaks and in dips. Those at the Fermi level are averaged over about 0.1 eV, so beside a steep edge they take in its tail.", "The rest of the states lies in shells that aren't named, such as most elements' outer s, or in no orbital, as between the atoms. Most metals' empty p shells aren't projected on, so their neighbours' counts and shares take in part of that weight.", "The d shell of La is wide enough to take in part of the neighbours' states, so its weight in the filled states and at the Fermi level can be too high.", "The f shell of La is empty in the free atom, so its count is mixed in from other states, and its weight in the filled states and at the Fermi level depends much on the projection.", "These states are calculated without spin–orbit coupling, which would split Au 5d."], "values": {"filled_shells": {"La 5d": {"electrons_per_atom": 2.3, "centre_eV": -2.36, "lower_mark_eV": -5.4, "upper_mark_eV": -0.2}, "La 4f": {"electrons_per_atom": 0.2, "centre_eV": -2.02, "lower_mark_eV": -5.0, "upper_mark_eV": -0.2}, "Cu 3d": {"electrons_per_atom": 9.7, "centre_eV": -3.04, "lower_mark_eV": -3.8, "upper_mark_eV": -2.3}, "Au 5d": {"electrons_per_atom": 9.6, "centre_eV": -5.25, "lower_mark_eV": -5.7, "upper_mark_eV": -3.8}}, "states_at_the_fermi_level_per_eV_per_atom": 0.58, "mean_states_per_eV_per_atom_in_ranges_from_the_fermi_level": {"−1.5 to 0 eV": 0.45, "−0.3 to 0 eV": 0.69, "0 to 0.3 eV": 0.58, "0 to 1.5 eV": 0.89}, "shares_at_the_fermi_level_percent": {"La 5d": 54, "La 4f": 7, "Cu 3d": 6, "Au 5d": 1, "the rest": 32}, "states_at_the_fermi_level_per_eV_per_atom_of_its_element": {"La 5d": 0.94, "La 4f": 0.12, "Cu 3d": 0.064, "Au 5d": 0.051}}, "structure": {"cell": {"a": 7.75, "b": 8.803, "c": 15.251}, "sites": [["La", "8f", 0.25, 0.25, 0.25], ["La", "8g", 0.2487, 0, 0], ["Cu", "8i", 0, 0, 0.1612], ["Cu", "16m", 0, 0.2413, 0.0806], ["Au", "8i", 0, 0, 0.333]], "relaxed_in": "r²SCAN", "starting_structure": "a calculated one from the Alexandria database"}, "ground_state": {"method": "r²SCAN", "program": "our DFT code", "energy_above_hull_meV_per_atom": 12, "magnetic_order": "none"}, "notes_on_the_results": {"notes": ["Within 1.5 eV of the Fermi level the density of states, per eV and atom and averaged over about 0.1 eV, is highest (1.51) at +0.95 eV. It stays above half of that from +0.43 to +1.23 eV. Within 1.5 eV of the Fermi level it is lowest (0.22) at −0.85 eV."]}, "run_times": {"this_property": ["Our DFT code, r²SCAN single point with density of states (12 atoms, 7×7×7 k-mesh, 12×12×12 k-mesh for the density of states): 44 s on 16 vCPUs (AMD EPYC)."]}}